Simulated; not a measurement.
{"formula": "Fr4AtBr3", "space_group": "Cmmm", "property": "refractive index and optical absorption", "method": {"name": "r²SCAN with spin–orbit coupling, by independent particles, with the shift that would give HSE06's gap without the coupling, and without excitons, local fields or phonons", "program": "dft", "known_error": "In our tests it missed 15 measured gaps of compounds of Tl, Pb or Bi by 0.4 eV on average, mostly too low, and eight refractive indices were 4% too high."}, "notes": ["Each transition is smeared by 0.1 eV, which limits how well an onset is placed.", "The onsets rest on HSE06's gap, which is too narrow in such halides, and leave out excitons, which lower a real edge and so take back part of that error. In our tests on five, that gap lay from 1.5 eV under the measured edge of absorption to 0.3 above it.", "The remaining notes are on the crystal's structure and ground state.", "Nearly all the compounds of At and Fr from which the hull is built are copies of like elements' compounds, so a missing competing phase is likelier than usual.", "Spin–orbit coupling, left out unless a result names it, is strong in At. In our r²SCAN tests it raised four astatides' formation energies by 0.2 eV per At atom, lowered KAtF₄'s by as much, and narrowed the astatides' gaps by up to 0.9 eV.", "The gap in r²SCAN+rVV10 is typically 20 to 30% too narrow, by our tests.", "With spin–orbit coupling a gap in r²SCAN+rVV10 is usually too narrow, so it needn't be nearer the real one than the gap without."], "values": {"refractive_index_at_long_wavelengths": 1.71, "electronic_permittivity": 2.92, "refractive_index_at_589_nm": 1.75, "birefringence_at_long_wavelengths": 0.003, "birefringence_at_589_nm": 0.003, "abbe_number": 24, "onset_of_direct_absorption_at_1_per_μm_eV": 3.68, "onset_above_band_gap_eV": 0.21, "onset_of_direct_absorption_at_10_per_μm_eV": 4.84, "direct_absorption_at_589_nm_per_μm": 0, "efficiency_of_an_ideal_solar_cell_0.5_μm_thick_by_direct_absorption_percent": 0.8}, "structure": {"cell": {"a": 10.65, "b": 15.058, "c": 5.318}, "sites": [["Fr", "4g", 0.2335, 0, 0], ["Fr", "4j", 0, 0.2421, 0.5], ["At", "2c", 0.5, 0, 0.5], ["Br", "2d", 0, 0, 0.5], ["Br", "4e", 0.25, 0.25, 0]], "relaxed_in": "r²SCAN+rVV10", "starting_structure": "a guess, made by putting other elements into another crystal's structure, with its cell estimated from like compounds, by learned potentials and a fit to DFT's volumes"}, "ground_state": {"method": "r²SCAN+rVV10", "program": "dft", "energy_above_hull_meV_per_atom": 67, "magnetic_order": "none"}, "notes_on_the_results": {"notes": ["Every transition is moved up by 0.41 eV, which without the coupling would make the least direct gap 4.17 eV, as in HSE06. The coupling narrows r²SCAN's least direct gap by 0.70 eV, to 3.06 eV, which the shift makes 3.47 eV. It narrows r²SCAN's band gap by 0.70 eV, and the same change turns the 4.17 eV in HSE06 into 3.47 eV.", "Some polarisation reaches 1 per μm at 3.54 eV, and at 3.72 eV all of them do, a spread of 0.18 eV. By axis, it is first reached at 3.70 eV along a, 3.72 eV along b and 3.54 eV along c.", "Up to 10 eV, the mean ε₂, smoothed by 0.1 eV, has peaks of 2.2 at 6.1 eV, 3.4 at 7.6 eV and 2.9 at 9.1 eV.", "Without the coupling, by the same functional and shift, absorption would reach 1 per μm at 4.33 eV, which is 0.16 eV above its band gap of 4.17 eV; the spread between polarisations would be 0.16 eV; the index at 589 nm would be 1.73; the Abbe number would be 28.6; a film's efficiency would be 0.0%."]}, "run_times": {"this_property": ["r²SCAN single point, 2 runs (8 atoms): 13 s (32 k-points) and 32 s (96 k-points) on 4 vCPUs (Intel Xeon).", "r²SCAN single point with band energies, 2 runs (8 atoms, 32 k-points): 17 s (bands at 4 k-points) and 40 s (bands at 48 k-points) on 4 vCPUs (Intel Xeon).", "HSE06 single point with band energies (8 atoms, 12 k-points, bands at 4 k-points): 15 s on 16 vCPUs (Intel Xeon).", "r²SCAN+SOC single point with band energies (8 atoms, 32 k-points, with a search for the band edges over many further k-points): 3.1 min on 16 vCPUs (Intel Xeon).", "r²SCAN+SOC single point with independent-particle optics (8 atoms, 54 k-points, 1,458-point k-mesh for the optics, 138 empty bands): 48 min on 32 vCPUs (Intel Xeon).", "r²SCAN single point with independent-particle optics (8 atoms, 54 k-points, 1,458-point k-mesh for the optics, 69 empty bands): 4.7 min on 16 vCPUs (Intel Xeon).", "r²SCAN single point with independent-particle optics (8 atoms, 54 k-points, 69 empty bands, k·p interpolation between the k-points): 9.8 min on 4 vCPUs (Intel Xeon).", "Together these used 28 vCPU-hours."]}}